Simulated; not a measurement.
{"formula": "Ba3Hf2S7", "space_group": "I4/mmm", "property": "Seebeck coefficient against doping and temperature", "of": {"carriers": "holes"}, "method": {"name": "Boltzmann equation at a constant relaxation time, on r²SCAN's bands with spin–orbit coupling and without rVV10", "program": "The DFT code and BoltzTraP2 26.3.1", "known_error": "In our only tests with gaps over 1 eV in r²SCAN, on three oxides and TiCoSb, whose gaps reach 2.2 eV, it fell short of all 14 measured coefficients, typically by a third. Our checks add no k-points between the lines that a note describes, so a value can occasionally be off by several times what they show, above all where many bands cross near an edge, as in a supercell."}, "notes": ["Each mass is that of one parabolic band with as many holes and the same conductivity or Seebeck coefficient. Those are of the holes alone, and count the undoped crystal's own among them.", "The values without an axis are for grains of all orientations side by side.", "While one sign of carrier conducts, the coefficient depends on how the relaxation time changes with energy, and not on its length. The second set of values has scattering in proportion to the density of states, which in doped crystals missed measurements by more, nearly always falling short, and sometimes had the wrong sign.", "Doping only moves the Fermi level in the static crystal's bands, which is crude at 10²¹ per cm³. Phonon drag and polarons are left out, and whether the crystal can be so doped or so heated isn't calculated."], "caution": "Some of these results are doubtful; see the notes after them.", "values": {"net_doping_per_cm3": [1e+18, 1e+19, 1e+20, 1e+21], "seebeck_coefficient_microvolt_per_K": {"300 K": [568, 371, 189, 96], "600 K": [708, 511, 319, 162], "900 K": [268, 571, 383, 201]}, "seebeck_coefficient_with_scattering_by_density_of_states_microvolt_per_K": {"300 K": [500, 303, 116, 27], "600 K": [617, 422, 230, 102], "900 K": [-483, 431, 308, 150]}, "seebeck_coefficient_by_axis_microvolt_per_K": {"a": {"300 K": [589, 393, 217, 120], "600 K": [744, 546, 354, 184], "900 K": [176, 594, 409, 219]}, "c": {"300 K": [548, 350, 160, 35], "600 K": [646, 448, 254, 89], "900 K": [696, 505, 309, 128]}}, "conductivity_over_relaxation_time_1e18_per_ohm_m_s": {"300 K": [0.024, 0.23, 2.1, 11], "600 K": [0.015, 0.14, 1.4, 11], "900 K": [0.02, 0.12, 1.2, 11]}, "conductivity_over_relaxation_time_by_axis_1e18_per_ohm_m_s": {"a": {"300 K": [0.017, 0.17, 1.6, 12], "600 K": [0.014, 0.14, 1.4, 13], "900 K": [0.024, 0.14, 1.4, 14]}, "c": {"300 K": [0.036, 0.36, 3.1, 9.5], "600 K": [0.016, 0.16, 1.5, 8.0], "900 K": [0.01, 0.097, 0.93, 6.5]}}, "undoped_seebeck_coefficient_microvolt_per_K": {"600 K": -670, "900 K": -472}, "undoped_seebeck_coefficient_with_scattering_by_density_of_states_microvolt_per_K": {"600 K": -877, "900 K": -603}, "undoped_seebeck_coefficient_by_axis_microvolt_per_K": {"a": {"600 K": -763, "900 K": -515}, "c": {"600 K": 1087, "900 K": 800}}, "undoped_conductivity_over_relaxation_time_1e18_per_ohm_m_s": {"600 K": 0.00056, "900 K": 0.028}, "undoped_conductivity_over_relaxation_time_by_axis_1e18_per_ohm_m_s": {"a": {"600 K": 0.0008, "900 K": 0.04}, "c": {"600 K": 8.4e-05, "900 K": 0.0027}}, "undoped_carriers_of_each_sign_per_cm3": {"600 K": 5200000000000000.0, "900 K": 2.8e+17}, "fermi_level_below_the_valence_band_top_eV": {"300 K": [-0.11, -0.05, 0.02, 0.12], "600 K": [-0.29, -0.18, -0.05, 0.09], "900 K": [-0.5, -0.32, -0.14, 0.06]}, "conductivity_mass_in_electron_masses": {"300 K": [1.2, 1.2, 1.4, 2.5], "600 K": [1.9, 2.0, 2.0, 2.5], "900 K": [2.3, 2.3, 2.3, 2.5]}, "seebeck_mass_in_electron_masses": {"300 K": [1.8, 1.8, 1.9, 3.4], "600 K": [2.6, 2.7, 2.7, 3.4], "900 K": [3.0, 3.0, 3.0, 3.2]}, "highest_power_factor_over_relaxation_time_1e10_W_per_m_K2_s": {"300 K": 10, "600 K": 29, "900 K": 45}, "doping_at_that_power_factor_per_cm3": {"300 K": 1e+21, "600 K": 1e+21, "900 K": 1e+21}, "seebeck_coefficient_at_that_power_factor_microvolt_per_K": {"300 K": 96, "600 K": 162, "900 K": 201}, "with_a_coefficient_of_at_least_100_microvolt_per_K": {"highest_power_factor_over_relaxation_time_1e10_W_per_m_K2_s": {"300 K": 9.6}, "doping_at_that_power_factor_per_cm3": {"300 K": 8e+20}, "seebeck_coefficient_at_that_power_factor_microvolt_per_K": {"300 K": 100}}, "gap_of_these_bands_eV": 1.02}, "structure": {"cell": {"a": 4.954, "c": 25.551}, "sites": [["Ba", "2a", 0, 0, 0], ["Ba", "4e", 0, 0, 0.1814], ["Hf", "4e", 0, 0, 0.4002], ["S", "2b", 0, 0, 0.5], ["S", "4e", 0, 0, 0.3024], ["S", "8g", 0, 0.5, 0.0958]], "relaxed_in": "r²SCAN+rVV10", "starting_structure": "a calculated one from the Alexandria database"}, "ground_state": {"method": "r²SCAN+rVV10", "program": "dft", "energy_above_hull_meV_per_atom": 5, "magnetic_order": "none"}, "notes_on_the_results": {"notes": ["The undoped crystal's own electrons and holes change the coefficient by 10 μV/K or more up to 10¹⁸ per cm³ at 900 K, and the second set's often at heavier doping and lower temperature too. Those values hang on the gap, and on giving electrons and holes the same relaxation time. r²SCAN usually makes a gap too narrow. HSE06 gives these bands a gap of 1.49 eV.", "The bands have a gap of 1.02 eV, against a gap of 1.03 eV without spin–orbit coupling.", "The sums count the calculated bands' states within 1.2 eV of the band edges, with BoltzTraP2's limit on the Fermi function's argument (fd._FD_XMAX) set to 60. For the second set, our script finds the mean squared velocity at each energy in bins of 0.005 meV, on up to eight randomly shifted k-meshes.", "BoltzTraP2 interpolated the bands from 454 k-points that symmetry leaves distinct, and misses further points near the edges by about 2 meV. The crystal's lattice planes lie up to 12.8 Å apart, so each k-point near a band edge was put on a line of 16 across the zone, at right angles to those planes. As a check, the sums were repeated with lines of half as many, and with a Fourier series that is smoother from one line to the next, each time with other random shifts. That changes the given tables of Seebeck coefficients and conductivities by 5% or less, with a coefficient's size taken as at least 86 μV/K and at most 500.", "The undoped values hang on the gap, and the coefficient above all on the assumption that electrons and holes have the same relaxation time. At 600 K they hold only for a perfect crystal, since a real one's defects can outnumber so few carriers. At 300 K so few carriers cross the gap that they aren't given.", "The highest power factor is sought among the dopings of 10¹⁷ to 10²¹ per cm³ that give the coefficient the carriers' own sign, and leave the Fermi level within 0.5 eV of the gap. At 300, 600 and 900 K it is still rising at one of those limits. At 300 K its coefficient is under 100 μV/K in size, so the carriers' own conduction of heat would leave a poor thermoelectric.", "The remaining notes are on the crystal's structure and ground state.", "At its size, the gap in r²SCAN+rVV10 is typically 20 to 40% too narrow, by our tests, and can be under half the real one."]}, "run_times": {"this_property": ["r²SCAN single point, 2 runs (12 atoms): 11 s (49 k-points) and 14 s (128 k-points) on 4 vCPUs (AMD EPYC).", "r²SCAN single point with band energies, 2 runs (12 atoms, 49 k-points): 11 s (bands at 14 k-points) and 22 s (bands at 49 k-points) on 4 vCPUs (AMD EPYC).", "r²SCAN+SOC single point with band energies, 4 runs (12 atoms, 49 k-points): from 8 s (bands at 17 k-points) to 28 s (bands at 21 k-points) on 16 vCPUs, summing to 77 s.", "r²SCAN+SOC single point with band energies, 2 runs (12 atoms, 49 k-points, bands at 154 k-points): 61 to 70 s each on 16 vCPUs (Intel Xeon).", "BoltzTraP2, band interpolation and Boltzmann transport, 3 runs (12 atoms, 11 bands): from 22 s (454 irreducible k-points) to 24 s (255 irreducible k-points) on 4 vCPUs (AMD EPYC), summing to 68 s.", "Together these used 64 vCPU-minutes."]}}